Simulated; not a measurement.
{"formula": "CsTbCdTe3", "space_group": "Cmcm", "property": "electric field gradients and quadrupole couplings", "method": {"name": "r²SCAN+rVV10", "program": "our DFT code", "known_error": "In our tests on 74 crystals, 83 quadrupole couplings of various elements lay typically 10% from the measured ones, and within 25% four times in five, though small ones can be far off."}, "notes": ["The gradients are for atoms at rest. Vzz is the tensor's principal value of largest size. A coupling is the size of eQVzz/h, for the isotope's tabulated quadrupole moment Q (Stone, IAEA, INDC(NDS)-0833, 2021). A site's number counts its element's sites in the structure's order.", "Spin–orbit coupling is left out, which can move the gradients at and beside Te. In our tests it moved some heavy elements' by next to nothing, and Bi's in Bi₂Se₃ by over half.", "Any hyperfine field from the 4f moments of Tb is left out.", "The remaining notes are on the crystal's structure and ground state.", "Tb is calculated as trivalent, with its 4f electrons held in the core, so their moment and levels are left out. Its PAW file is pslibrary's, regenerated with an added f projector that was set by agreement with VASP.", "The gap in r²SCAN+rVV10 is typically 20 to 30% too narrow, by our tests.", "With spin–orbit coupling a gap in r²SCAN+rVV10 is usually too narrow, so it needn't be nearer the real one than the gap without.", "The ground state's values with spin–orbit coupling are our DFT code's without it, plus the changes that VASP finds in r²SCAN, since our DFT code can't add it with our PAW files that hold 4f electrons in the core."], "caution": "Some of these results are doubtful; see the notes after them.", "structure": {"cell": {"a": 4.502, "b": 16.719, "c": 11.79}, "sites": [["Cs", "4c", 0, 0.2516, 0.25], ["Tb", "4a", 0, 0, 0], ["Cd", "4c", 0, 0.541, 0.25], ["Te", "4c", 0, 0.9357, 0.25], ["Te", "8f", 0, 0.3748, 0.5459]], "relaxed_in": "r²SCAN+rVV10", "starting_structure": "a measured one from the Crystallography Open Database"}, "values": {"sites": {"Cs": {"Vzz_1e21_V_per_m2": 3.04, "asymmetry": 0.25, "Vzz_axis": "along a", "isotope": "133Cs", "quadrupole_coupling_size_MHz": 0.252, "highest_NQR_line_MHz": 0.054}, "Tb": {"Vzz_1e21_V_per_m2": null}, "Cd": {"Vzz_1e21_V_per_m2": -5.06, "asymmetry": 0.41}, "Te1": {"Vzz_1e21_V_per_m2": -11.9, "asymmetry": 0.94}, "Te2": {"Vzz_1e21_V_per_m2": 23.9, "asymmetry": 0.12}}}, "ground_state": {"method": "r²SCAN+rVV10", "program": "our DFT code", "energy_above_hull_meV_per_atom": 0, "magnetic_order_without_4f_moments": "none"}, "notes_on_the_results": {"notes": ["In 10²¹ V/m², Vzz comes out as +6.94 (asymmetry 0.12) at Tb. That isn't given as a value, since the 4f electrons are frozen as a round shell, which leaves out their own gradient.", "Where the asymmetry is near 1, Vzz's sign and axis say little.", "The remaining notes are on the crystal's structure and ground state.", "The ground state's band edges weren't searched for again with spin–orbit coupling, so its gap with that may be too wide."]}, "run_times": {"this_property": ["Our DFT code, r²SCAN+rVV10 single point with electric field gradients (12 atoms, 120 k-points): 13 s on 16 vCPUs (AMD EPYC)."]}}